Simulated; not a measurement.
{"reaction": "P(OtBu)3 + NH3 → P(NH2)(OtBu)2 + tBuOH", "what": "Exchange of OtBu in tris(tert-butoxy)phosphine with NH3, in the gas", "ligands": {"OtBu": "tert-butoxo", "NH2": "amido"}, "about": "Each species is calculated as one uncharged molecule in vacuum, in its lowest form found, whatever its form in a real solid, liquid or vapour. Molecules are chosen to fill series, and some have never been made.", "series": ["Exchange of OtBu in M(OtBu)3 with NH3, in the gas", "Exchange of X in PX3 with NH3, in the gas"], "method": {"program": "The DFT code, in Gaussian basis sets, with all electrons and scalar relativity (X2C).", "structures": "Shapes, conformers and spins were searched with the learned potential OrbMol-v2. The lowest few of each spin were then relaxed in PBE0-D3(BJ), which also gave the harmonic vibrations. That used x2c-TZVPPall on C and H, and the energies' basis on other atoms.", "energies": "Single points on those structures, each with a search for lower electronic states, in x2c-TZVPPall (quadruple zeta from K on) with added diffuse functions, and with no counterpoise correction. Open shells are unrestricted, and so is a singlet where that lowers it. Each species has the spin that is lowest in ωB97M-V, which is the main method. ωB97M(2) is a double hybrid.", "CCSD(T)": "On restricted Hartree–Fock orbitals, in x2c-TZVPPall, plus MP2's change on going to x2c-QZVPPall with added diffuse functions. Hf to Hg instead have cc-pwCVTZ-PP and cc-pwCVQZ-PP, with core potentials. The valence is correlated, with any shells just under it, and the rest is frozen. It isn't extrapolated to a complete basis.", "thermal_terms": "An ideal gas at 1 bar, of rigid rotors with PBE0-D3(BJ)'s unscaled harmonic vibrations. The entropy of modes under about 100 cm⁻¹ is damped by Grimme's formula. Only one conformer counts, so entropies and free energies of floppy molecules are rough. All the methods share these terms, and the spin–orbit shift.", "charges_and_bond_orders": "Intrinsic charges and spin populations come from the DFT code's own form of intrinsic atomic orbitals, and bond orders are Wiberg–Mayer indices in similar orbitals.", "spin_orbit_coupling": "Only degenerate radicals' first-order lowering is counted, from their PBE0 orbitals, or for a free atom from the DFT code's built-in PBE atom."}, "check_against_measurements": "This reaction counts as unchecked, as the check had too few cases like it. On 30 measured exchange enthalpies (nearly all the mean, per ligand, of replacing all of a centre's halides, methyls or hydrides with HF or water), ωB97M-V is off by a mean of 5 kJ/mol (11%), and passes the marks that were set beforehand.", "check_of_the_search": "Of 139 random reactions that were searched again, with 2.5 times the effort and other random starts, 0 of 263 species and 2 of 32 saddles came out over 4 kJ/mol lower. The largest fall in a barrier was 41 kJ/mol (13%). The reaction enthalpies moved by a mean of 0.1 kJ/mol (0.04%). That leaves out 1 whose repeat hadn't ended.", "products_less_reactants": {"enthalpy_at_298_K_kJ_per_mol": {"ωB97M-V": 35.8, "PBE0-D3(BJ)": 29.4, "r²SCAN-D4": 33.2, "ωB97M(2)": 35.4, "CCSD(T)": 36.5}, "agreement": "The 5 values agree on its sign. They span 7 kJ/mol, or 20% of ωB97M-V's.", "its_parts_kJ_per_mol": {"ωB97M-V electronic energy": 36.2, "spin–orbit shift": 0.0, "PBE0-D3(BJ) zero-point energy": 2.9, "heating to 298 K": -3.3}, "PBE0-D3(BJ)_entropy_at_298_K_J_per_mol_K": 40, "ωB97M-V_Gibbs_energy_at_1_bar_kJ_per_mol": {"298 K": 24, "500 K": 13, "700 K": 2}, "D3(BJ)_dispersion's_part_of_PBE0's_value_kJ_per_mol": 14.3}, "barrier": {"path": "One step, in the reactant's spin, in which one molecule of the co-reactant binds to the centre, and passes a hydrogen to the leaving ligand's donor atom. No other mechanism was searched, and one may be faster. Any complex of the two reactants isn't calculated here. Where a Lewis acid meets a base such as NH3 or H2O, the barrier from their complex can be higher by 100 kJ/mol or more.", "search": "It's the lowest found in 48 tries with the learned potential OrbMol-v2, refined in PBE0-D3(BJ). Only the potential's own saddle, which lies close by, was followed downhill to both sides.", "check_against_measurements": "This kind of step is unchecked, as the check had no such case. A check on 9 measured activation energies (of β-hydride elimination from alkyls of B, Al and Ga, and of the decay of SiH4, Si2H6 and GeH4) missed its marks, as only 5 gave a saddle in PBE0. With ωB97M-V added for such saddles, 9 of the same cases give one, and ωB97M-V is off by a mean of 10 kJ/mol (6.3%), and most on Si2H6, whose saddle lies under its products. Its changes between like molecules are 83% off, and too few are clear for a verdict.", "from_the_separate_reactants_to_the_saddle_without_tunnelling": {"enthalpy_at_298_K_kJ_per_mol": {"ωB97M-V": 153.1, "PBE0-D3(BJ)": 143.9, "r²SCAN-D4": 140.9, "ωB97M(2)": 153.8, "CCSD(T)": 156.7}, "agreement": "The 5 values agree on its sign. They span 16 kJ/mol, or 10% of ωB97M-V's.", "its_parts_kJ_per_mol": {"ωB97M-V electronic energy": 151.4, "spin–orbit shift": 0.0, "PBE0-D3(BJ) zero-point energy": 7.1, "heating to 298 K": -5.4}, "PBE0-D3(BJ)_entropy_at_298_K_J_per_mol_K": -163, "ωB97M-V_Gibbs_energy_at_1_bar_kJ_per_mol": {"298 K": 202, "500 K": 235, "700 K": 268}, "D3(BJ)_dispersion's_part_of_PBE0's_value_kJ_per_mol": -11.7}, "saddle_in_PBE0-D3(BJ)": {"imaginary_wavenumber_cm⁻¹": 182, "breaking": [{"bond": "N–H", "length_Å": 1.043, "order": 0.73}, {"bond": "P–O", "length_Å": 2.123, "order": 0.34}], "forming": [{"bond": "O–H", "length_Å": 1.712, "order": 0.12}, {"bond": "P–N", "length_Å": 1.868, "order": 0.64}], "moving_hydrogen's_intrinsic_charge_e": 0.35, "centre's_intrinsic_charge_e": 1.15, "atoms_Å": "P 0.000 0.000 0.000; C 1.503 -3.273 0.245; C 1.482 -2.193 -0.822; C 2.827 -2.104 -1.524; C 0.375 -2.440 -1.829; O 1.334 -0.910 -0.171; H 0.551 -3.284 0.773; H 1.682 -4.248 -0.213; H 2.307 -3.079 0.958; H 3.614 -1.870 -0.806; H 2.811 -1.325 -2.288; H 3.066 -3.056 -2.002; H 0.353 -1.654 -2.587; H 0.552 -3.391 -2.336; H -0.591 -2.486 -1.332; C -2.746 -2.799 1.984; C -2.344 -1.623 1.097; C -2.977 -1.799 -0.285; C -2.878 -0.326 1.722; O -0.948 -1.607 1.013; H -2.365 -3.729 1.557; H -2.314 -2.683 2.981; H -3.832 -2.880 2.083; H -4.068 -1.787 -0.227; H -2.659 -0.998 -0.955; H -2.673 -2.753 -0.718; H -3.965 -0.344 1.823; H -2.457 -0.186 2.723; H -2.616 0.536 1.102; C 1.660 3.453 -1.104; C 0.701 2.291 -1.301; C 1.079 1.512 -2.554; C -0.731 2.806 -1.404; O 0.853 1.478 -0.136; H 1.409 3.998 -0.192; H 1.608 4.144 -1.947; H 2.683 3.085 -1.015; H 0.380 0.691 -2.727; H 2.082 1.096 -2.450; H 1.058 2.162 -3.431; H -1.000 3.352 -0.498; H -0.836 3.481 -2.256; H -1.433 1.981 -1.531; N 0.334 0.245 1.822; H -0.055 -0.671 2.135; H 1.330 0.385 1.959; H -0.184 1.029 2.199"}}, "rates": {"method": "Transition-state theory for this one path, with no tunnelling or recrossing, for a free precursor molecule in 100 Pa of the co-reactant. It's capped where the step or its reverse would outrun the collisions of hard spheres 5 Å across. Where the two bind by over about 90 kJ/mol, most of the precursor can be held as their complex, and reacts more slowly than this. It's the forward rate alone, in the high-pressure limit, so a small molecule at a reactor's pressure can be far slower, and a surface far faster. The rates aren't checked against measurements, and an error of 10 kJ/mol changes one 8-fold at 300 °C. The methods share their entropies, whose error can be tenfold too, and isn't in the spread.", "200 °C": {"log10_of_the_rate_per_s": {"ωB97M-V": -15.5, "PBE0-D3(BJ)": -14.4, "r²SCAN-D4": -14.1, "ωB97M(2)": -15.5, "CCSD(T)": -15.9}, "spread_across_methods_in_powers_of_ten": 1.7, "in_ωB97M-V": {"set_by": "the saddle", "ΔH_kJ_per_mol": 153, "log10_of_the_prefactor_of_exp(−ΔH/RT)_per_s": 1.4}}, "300 °C": {"log10_of_the_rate_per_s": {"ωB97M-V": -12.4, "PBE0-D3(BJ)": -11.6, "r²SCAN-D4": -11.3, "ωB97M(2)": -12.5, "CCSD(T)": -12.8}, "spread_across_methods_in_powers_of_ten": 1.4, "in_ωB97M-V": {"set_by": "the saddle", "ΔH_kJ_per_mol": 153, "log10_of_the_prefactor_of_exp(−ΔH/RT)_per_s": 1.5}}, "400 °C": {"log10_of_the_rate_per_s": {"ωB97M-V": -10.3, "PBE0-D3(BJ)": -9.6, "r²SCAN-D4": -9.3, "ωB97M(2)": -10.3, "CCSD(T)": -10.6}, "spread_across_methods_in_powers_of_ten": 1.2, "in_ωB97M-V": {"set_by": "the saddle", "ΔH_kJ_per_mol": 154, "log10_of_the_prefactor_of_exp(−ΔH/RT)_per_s": 1.7}}}, "species": [{"species": "P(OtBu)3", "name": "tris(tert-butoxy)phosphine", "formula": "C12H27O3P", "spin": "singlet", "starts_relaxed": {"by the learned potential": 48, "by DFT, until clearly higher": 2}, "in_PBE0-D3(BJ)": {"bonds_to_the_centre": [{"ligand": "OtBu", "count": 2, "distances_Å": {"P–O": 1.64}, "bond_order": 0.8, "relaxed_force_constant_N_per_m": 379, "ligand's_intrinsic_charge_e": -0.41}, {"ligand": "OtBu", "count": 1, "distances_Å": {"P–O": 1.606}, "bond_order": 0.87, "relaxed_force_constant_N_per_m": 447, "ligand's_intrinsic_charge_e": -0.4}], "angles_degrees": {"O–P–O": [96, 100, 104]}, "centre's_charge_e": {"intrinsic": 1.2, "Bader": 2.3}, "dipole_moment_D": 0.92, "highest_filled_level_eV": -6.36, "orbital_gap_eV": 6.16, "zero_point_energy_kJ_per_mol": 998.6, "entropy_at_298_K_J_per_mol_K": 609, "strongest_harmonic_infrared_bands_[cm⁻¹,km/mol]": [[959, 366], [992, 407], [1211, 263], [1392, 137], [3138, 257]], "atoms_Å": "P 0.000 0.000 0.000; C 2.896 2.426 -1.051; C 1.599 1.694 -1.343; C 0.463 2.686 -1.543; C 1.758 0.799 -2.564; O 1.369 0.886 -0.173; H 3.701 1.712 -0.872; H 2.787 3.050 -0.163; H 3.174 3.063 -1.893; H -0.478 2.172 -1.749; H 0.684 3.344 -2.385; H 0.328 3.298 -0.650; H 1.995 1.399 -3.445; H 2.566 0.084 -2.405; H 0.838 0.247 -2.763; C -1.809 2.722 2.139; C -0.902 1.505 2.188; C -1.447 0.473 3.161; C 0.512 1.914 2.564; O -0.977 0.949 0.851; H -1.860 3.198 3.120; H -2.816 2.431 1.839; H -1.432 3.449 1.419; H -2.445 0.158 2.853; H -1.513 0.901 4.163; H -0.799 -0.401 3.194; H 0.498 2.356 3.563; H 0.905 2.653 1.866; H 1.184 1.058 2.571; C 1.993 -2.377 -0.192; C 0.972 -2.322 0.933; C 1.593 -2.787 2.237; C -0.257 -3.151 0.597; O 0.575 -0.960 1.188; H 2.360 -3.397 -0.316; H 1.550 -2.060 -1.138; H 2.837 -1.722 0.029; H 2.457 -2.170 2.486; H 1.916 -3.826 2.157; H 0.869 -2.711 3.050; H 0.016 -4.199 0.459; H -0.989 -3.086 1.404; H -0.725 -2.794 -0.322"}}, {"species": "NH3", "name": "ammonia", "formula": "H3N", "smiles": "N", "spin": "singlet"}, {"species": "P(NH2)(OtBu)2", "name": "aminobis(tert-butoxy)phosphine", "formula": "C8H20NO2P", "spin": "singlet", "starts_relaxed": {"by the learned potential": 40, "by DFT, until clearly higher": 2}, "in_PBE0-D3(BJ)": {"bonds_to_the_centre": [{"ligand": "NH2", "count": 1, "distances_Å": {"P–N": 1.685}, "bond_order": 0.96, "relaxed_force_constant_N_per_m": 375, "ligand's_intrinsic_charge_e": -0.31}, {"ligand": "OtBu", "count": 2, "distances_Å": {"P–O": 1.637}, "bond_order": 0.81, "relaxed_force_constant_N_per_m": 400, "ligand's_intrinsic_charge_e": -0.41}], "angles_degrees": {"N–P–O": [99, 100], "O–P–O": [97]}, "centre's_charge_e": {"intrinsic": 1.12, "Bader": 2.23}, "dipole_moment_D": 0.46, "highest_filled_level_eV": -6.37, "orbital_gap_eV": 6.19, "zero_point_energy_kJ_per_mol": 735.9, "entropy_at_298_K_J_per_mol_K": 518, "strongest_harmonic_infrared_bands_[cm⁻¹,km/mol]": [[580, 191], [824, 103], [965, 358], [1214, 145], [3137, 128]], "atoms_Å": "P 0.000 0.000 0.000; N 1.216 -0.311 -1.123; H 1.964 0.372 -1.159; H 0.874 -0.521 -2.049; C -2.540 1.895 -0.695; C -1.370 2.318 0.180; C -1.671 2.060 1.648; C -1.036 3.782 -0.043; O -0.185 1.610 -0.233; H -2.756 0.833 -0.564; H -2.309 2.074 -1.746; H -3.436 2.462 -0.436; H -2.507 2.681 1.973; H -0.799 2.291 2.261; H -1.942 1.016 1.814; H -0.185 4.073 0.573; H -1.889 4.412 0.216; H -0.780 3.955 -1.089; C 2.095 -0.495 3.277; C 1.062 -0.980 2.276; C 1.552 -2.235 1.571; C -0.269 -1.235 2.967; O 0.926 0.112 1.345; H 2.258 -1.247 4.052; H 3.043 -0.299 2.776; H 1.758 0.427 3.751; H 0.810 -2.602 0.860; H 1.743 -3.022 2.303; H 2.472 -2.031 1.023; H -1.030 -1.534 2.244; H -0.610 -0.335 3.481; H -0.166 -2.035 3.703"}}, {"species": "tBuOH", "name": "tert-butanol", "formula": "C4H10O", "smiles": "CC(C)(C)O", "spin": "singlet"}], "run_times": ["search over shapes, conformers and spins, with the learned potential OrbMol-v2, 4 runs (4 to 43 atoms): 11 to 286 s each on 4 vCPUs (AMD EPYC).", "PBE0-D3(BJ) relaxations and vibrations, in the DFT code, 2 runs (32 to 43 atoms): 145 to 405 s each on 16 vCPUs (AMD EPYC).", "single points in four functionals, with PBE0's charges and bond orders, in the DFT code, 3 runs (32 to 47 atoms): 145 to 326 s each on 16 vCPUs (AMD EPYC).", "PBE0-D3(BJ) relaxations and vibrations, in the DFT code, 2 runs (4 to 15 atoms): 7 to 30 s each on 4 vCPUs (AMD EPYC).", "single points in four functionals, with PBE0's charges and bond orders, in the DFT code, 2 runs (4 to 15 atoms): 15 to 38 s each on 4 vCPUs (AMD EPYC).", "CCSD(T) in a triple-zeta basis, and MP2 in a quadruple-zeta one, in the DFT code, 3 runs (32 to 47 atoms): 60 to 213 s each on one H200.", "CCSD(T) in a triple-zeta basis, and MP2 in a quadruple-zeta one, in the DFT code (4 atoms): 3 s on 4 vCPUs (AMD EPYC).", "CCSD(T) in a triple-zeta basis, and MP2 in a quadruple-zeta one, in the DFT code (15 atoms): 28 s on 16 vCPUs (AMD EPYC).", "search for the saddle point, with the learned potential OrbMol-v2 (47 atoms): 2,410 s on 4 vCPUs (AMD EPYC).", "PBE0-D3(BJ) saddle search and vibrations, in the DFT code (47 atoms): 396 s on 16 vCPUs (AMD EPYC)."]}